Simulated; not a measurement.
{"formula": "K2NaLuF6", "space_group": "Fm-3m", "property": "relaxed structure and formation energy", "method": {"name": "r²SCAN", "program": "dft", "known_error": "On oxides and halides in our tests, it missed measured formation enthalpies by 0.07 eV per atom and volumes by 1% on average. Its competing phases and elements may have used any of our builds. Put on one zero, their energies agreed within 0.13 meV per atom in nine of ten, but about one magnetic run in fifty ended in another state."}, "notes": ["A learned potential took the relaxation's first steps, and DFT finished it. No distortion of lower symmetry was looked for, except any that an order of spins or orbitals brings, so the crystal may be unstable against one.", "The hull is built from a list of measured and predicted phases of these elements, in the same method. Most of those were relaxed by a learned potential and then loosely by DFT, which in a few left the potential's cell as it was.", "The formation energy is relative to bcc K, bcc Na, hcp Lu (ferromagnetic in r²SCAN, unlike the real metal; the moments lower that metal by about 25 meV per Lu atom) and F₂ molecules.", "r²SCAN puts Lu's filled 4f levels above fluorine's 2p band, so a fluoride's gap can be too narrow in r²SCAN. In our tests two Lu fluorides' gaps lay 1.2 to 1.3 eV under those with Y in place of Lu, against 0.2 to 0.3 in HSE06.", "The gap of a halide in r²SCAN is typically 25 to 35% too narrow, by our tests."], "structure": {"cell": {"a": 8.648}, "sites": [["K", "8c", 0.25, 0.25, 0.25], ["Na", "4a", 0, 0, 0], ["Lu", "4b", 0.5, 0.5, 0.5], ["F", "24e", 0.2557, 0, 0]], "relaxed_in": "r²SCAN", "before_relaxation": {"source": "a calculated one from the Open Quantum Materials Database", "space_group": "Fm-3m", "cell": {"a": 8.444}, "sites": [["K", "8c", 0.25, 0.25, 0.25], ["Na", "4a", 0, 0, 0], ["Lu", "4b", 0.5, 0.5, 0.5], ["F", "24e", 0.254, 0, 0]]}}, "values": {"formation_energy_eV_per_atom": -3.551, "energy_above_hull_meV_per_atom": 30, "cohesive_energy_eV_per_atom": 4.79, "band_gap_eV": 6.13, "gap_is_direct": true, "least_direct_gap_eV": 6.13, "density_g_per_cm3": 4.01, "volume_Å3_per_atom": 16.17, "magnetic_order": "none", "dimensions_of_bonding": 3, "is_polar": false, "nearest_neighbours_Å": {"Lu–F": 2.11, "Na–F": 2.21, "K–F": 3.06}, "neighbours": {"K": "12 F at 3.06 Å [KF₁₂ cuboctahedron]", "Na": "6 F at 2.21 Å [NaF₆ octahedron]", "Lu": "6 F at 2.11 Å [LuF₆ octahedron]", "F": "1 Lu at 2.11 Å, 1 Na at 2.21 Å and 4 K at 3.06 Å"}, "shortest_distances_of_other_pairs_Å": {"K–Na": 3.74, "K–Lu": 3.74}, "lowest_mixture_of_other_formulas": [{"formula": "K2LuF5", "space_group": "Pnma", "share_of_atoms": 0.8, "formation_energy_eV_per_atom": -3.738, "structure_is_from": "the Materials Project"}, {"formula": "NaF", "space_group": "Fm-3m", "share_of_atoms": 0.2, "formation_energy_eV_per_atom": -2.951, "structure_is_from": "the Materials Project"}], "energy_above_that_mixture_meV_per_atom": 30}, "notes_on_the_results": {"notes": ["Through its 6 F, Na shares corners with 6 Lu. Through its 6 F, Lu shares corners with 6 Na. That count leaves out K.", "Another structure of this formula, one built by analogy with a form of K₂NaInF₆, in space group P2_1/c, lies 18 meV per atom below the crystal. That structure has a formation energy of −3.568 eV per atom and 15.9 Å³ per atom, and is listed with 20 atoms in its primitive cell. On its own mesh of k-points, that structure's gap is 6.5 eV in r²SCAN.", "The relaxed crystal is itself among the listed phases, one from OQMD.", "No moments survive from a start with parallel spins.", "The band gap is direct, at Γ."]}, "run_times": {"relaxation_and_ground_state": ["The learned potential PET-MAD, first guess at the structure, which DFT may not use (10 atoms): 17 s on 4 vCPUs (AMD EPYC).", "r²SCAN single point, 2 runs (10 atoms): 9 s (4×4×4 k-mesh, spin-polarised) and 10 s (6×6×6 k-mesh) on 4 vCPUs (Intel Xeon).", "r²SCAN relaxation (10 atoms, 4×4×4 k-mesh, 5 steps): 11 s on 4 vCPUs (Intel Xeon).", "r²SCAN single point with band energies, 2 runs (10 atoms, 4×4×4 k-mesh): 7 s (bands at 2 k-points) and 8 s (bands at 32 k-points) on 4 vCPUs (Intel Xeon).", "Together these used 4.1 vCPU-minutes."]}}